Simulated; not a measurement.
{"formula": "Ca3Ga2P4", "space_group": "Pnnm", "property": "Bader charges", "method": {"name": "r²SCAN, with Bader's analysis of the density", "program": "our DFT code", "known_error": "In our tests on over 100 crystals, our DFT code's and VASP's mean charges of an element differed by 0.01 e in the median, and by about 0.3 e at most, in perchlorates, where our DFT code's match a calculation with all the electrons."}, "notes": ["Sites are numbered by element in the order of the structure's list, and are given only where an element's atoms differ by 0.05 e or more.", "A Bader charge is not an oxidation state: in a salt it's usually smaller, and in an alloy it also counts how the atoms share the space.", "Our own script averages the atoms' charges, and gives any maximum of the density on a bond between two like atoms of a non-metal or metalloid to those atoms."], "structure": {"cell": {"a": 6.474, "b": 15.304, "c": 4.01}, "sites": [["Ca", "2a", 0, 0, 0], ["Ca", "4g", 0.2856, 0.1974, 0], ["Ga", "4g", 0.1304, 0.4148, 0], ["P", "4g", 0.2333, 0.5654, 0], ["P", "4g", 0.2507, 0.836, 0]], "relaxed_in": "r²SCAN", "starting_structure": "a calculated one from the Alexandria database"}, "values": {"mean_charges_e": {"Ca": 1.44, "Ga": 0.8, "P": -1.48}, "charges_of_unlike_sites_e": {"P1": -1.45, "P2": -1.52}, "mean_basin_volumes_Å3": {"Ca": 13.8, "Ga": 15.1, "P": 31.7}}, "ground_state": {"method": "r²SCAN", "program": "our DFT code", "energy_above_hull_meV_per_atom": 0, "magnetic_order": "none"}, "notes_on_the_results": {"notes": ["The remaining notes are on the crystal's structure and ground state.", "At its size, the gap in r²SCAN is typically 20 to 40% too narrow, by our tests, and can be under half the real one."]}, "run_times": {"this_property": ["Our DFT code, r²SCAN single point with Bader charges (18 atoms, 100 k-points): 29 s on 4 vCPUs (AMD EPYC)."]}}